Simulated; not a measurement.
{"film": "amorphous InGaZnO₄ (cooled at 270 K/ps)", "defect": "one added H", "method": "Plane-wave PAW DFT in VASP 6.6.1, with the potentials In_d, Ga_d_GW, Zn, O and H, at 450 eV, in a periodic amorphous cell of about 72 metal atoms, made self-consistent at the one k-point (¼, ¼, ¼). Each run begins with a rough one in PBEsol, which in a charged cell gives a BRMIX warning, as it starts from neutral atoms. Every run is a single point at a structure that r²SCAN relaxed in our DFT code, in a cell that a learned potential had quenched. A defect's structure is a minimum from a search about one site. It needn't be the lowest there, nor its charge the stable one. The cell has one defect for about 100 O, and a uniform background cancels any charge. Its O are matched to the perfect film's by the least movement, which also names any vacant site, and a distance from the defect is from the nearest of that site and its H. The O K edge is the absorption of X-rays by one O's 1s electron, in the dipole approximation, as the mean of three polarisations. The cell is made self-consistent, without spin, with a whole 1s electron or half of one taken from that O and from the cell, in the meta-GGA r²SCAN or LAK. With that density held, the empty levels are found at four special k-points. A line's energy is its level, plus the cost in total energy of the whole hole in the same functional, plus one constant for each method, which puts crystalline ZnO's highest peak at 537.6 eV, the median of seven published spectra, which span 1.1 eV. Lines are Gaussians, 1 eV wide at half height, and there are no vibrations or excitations of a second electron. Everything is for 528 to 548 eV. The edge is where the cross-section first reaches 0.25 Mb, the mean energy is weighted by it, and a peak is a maximum that stands out by 3% of the highest. An initial-state shift is the depth of r²SCAN's 1s level with no hole, less the mean in the perfect cell. For that, the levels of the half of the atoms that lie furthest from the defect are aligned with the perfect cell's. The O is the hydroxyl's, or at a vacancy the one within 4 Å whose level the vacancy changes most, up or down. It's compared with the O at the same site of the perfect film. A film's spectrum would be the mean over all its O. The initial-state shifts aren't corrected for the charged defect's periodic images or background. In, Ga and Zn count as bonded to O within 2.65, 2.35 and 2.5 Å, and to H within 2.45, 2.2 and 2.25, and H to O within 1.3.", "film's_making": "The film is modelled by 8 cubic, periodic and stoichiometric cells of 168 atoms, with no surface and no hydrogen of their own. A learned potential cooled each from a melt, at 270 K/ps from 1,900 to 700 K, at no pressure. r²SCAN relaxed the cells to zero pressure, though a cube keeps a shear stress of about 1 GPa, and aged them: it put a vacancy (neutral, and +2) or a proton at each O, or a hydride beside each metal atom, relaxed, undid that and relaxed again, and kept any form that was over 0.04 eV lower with no O–O or metal–metal bond. A wider search can still find lower ones. A sputtered or ALD film isn't made so, and its structure may differ.", "known_errors": "At three sites in r²SCAN with a whole hole, a 3×3×3 mesh in place of the four k-points changed the cross-section by 1% on average, and moved the edge and peaks by at most 0.1 eV, though a faint peak can come or go. No larger cell was tried, and no second code has repeated a spectrum.", "lab_check": "Six measured peaks of crystalline β-Ga₂O₃, In₂O₃ and Mg(OH)₂ were compared with our nearest ones. On the scale that we had fixed beforehand, from the highest peaks of ZnO and MgO, r²SCAN's with a whole hole were 1.0 eV off on average, or 30% of the peaks' spacing, which misses our bar of 15%. That matched different peaks of MgO, so after seeing the spectra we set the scale here on ZnO alone. On it the miss is 0.5 eV (15%) with a whole hole in either functional, which is no fresh test. Half a hole does as well on the oxides, but gives no separate first peak in the hydroxide. The heights weren't checked, and we found no measured spectrum of a film like these or of a defect.", "series": "O K edges: added H atoms in amorphous InGaZnO₄ (cooled at 270 K/ps)", "cell": {"name": "cell 8, site 81", "atoms_with_no_defect": "In24 Ga24 Zn24 O96", "side_Å": 12.96, "film's_density_g/cm³": 5.75}, "charge": "+1", "hydrogen_is": "a hydroxyl", "atoms_within_4_Å_of_the_defect_or_described_below,_by_their_numbers_in_this_cell,_xyz_in_Å": "H 168: 0.00 0.00 0.00; O 128: -0.75 -0.47 0.38; O 94: 1.93 -1.21 -0.23; Ga 36: 0.65 2.06 -0.92; O 102: -1.10 2.06 -0.35; In 11: 0.42 -2.09 1.22; Ga 34: -2.12 0.98 0.88; O 106: 1.94 1.55 0.32; O 166: 0.97 0.76 -2.30; Zn 62: -1.96 -1.24 -1.21; Ga 31: 1.43 -1.08 -1.98; O 151: -0.32 -1.50 -2.39; O 81: 1.69 -0.53 2.35; Ga 33: 2.89 -0.05 0.91; O 134: -3.41 0.22 -0.25; O 126: -0.19 -3.51 -0.20; O 124: -2.69 -0.14 2.29; Zn 50: -0.76 0.34 -3.45; O 92: -0.91 -2.54 2.74; O 109: -2.93 -2.50 -0.03; O 138: -2.67 -0.37 -2.90", "O": "atom 128", "is": "a hydroxyl's O", "neighbours_(and_how_many_O_each_metal_has)": "Ga at 2.06 Å (5 O), Zn at 2.14 Å (5 O), In at 2.17 Å (6 O); H at 0.964 Å", "from_the_defect_Å": 0.96, "in_the_perfect_film": "Ga at 1.92 Å (5 O), Zn at 1.98 Å (5 O), In at 2.08 Å (6 O)", "moved_from_there_Å": 0.19, "initial-state_shift_in_r²SCAN_eV": 1.12, "of_which_the_change_from_the_perfect_film_eV": 1.87, "absorption_in_the_perfect_film": {"cross-section_in_Mb_at_every_0.5_eV_from_528_eV": {"r²SCAN, whole hole": "0.00 0.00 0.00 0.00 0.01 0.04 0.08 0.18 0.36 0.60 0.83 0.83 0.77 0.72 0.67 0.65 0.71 0.76 0.81 0.83 0.74 0.77 0.82 0.71 0.60 0.60 0.62 0.57 0.48 0.41 0.35 0.30 0.28 0.25 0.23 0.25 0.31 0.33 0.34 0.35 0.36", "r²SCAN, half a hole": "0.00 0.00 0.00 0.01 0.03 0.07 0.13 0.21 0.34 0.56 0.75 0.83 0.83 0.74 0.67 0.73 0.78 0.82 0.91 0.91 0.89 0.97 0.97 0.84 0.75 0.81 0.85 0.80 0.68 0.55 0.45 0.40 0.34 0.29 0.28 0.33 0.36 0.37 0.38 0.41 0.40", "LAK, whole hole": "0.00 0.00 0.00 0.00 0.02 0.04 0.09 0.20 0.38 0.62 0.81 0.78 0.72 0.70 0.66 0.63 0.69 0.74 0.80 0.81 0.72 0.73 0.77 0.67 0.57 0.57 0.60 0.56 0.48 0.41 0.34 0.30 0.28 0.25 0.23 0.25 0.30 0.32 0.33 0.34 0.35"}, "peaks_in_eV_(and_Mb)": {"r²SCAN, whole hole": "533.2 (0.86), 537.3 (0.84), 538.9 (0.82), 540.9 (0.62)", "r²SCAN, half a hole": "533.7 (0.84), 537.2 (0.92), 538.7 (0.99), 541.0 (0.85)", "LAK, whole hole": "533.1 (0.82), 537.3 (0.83), 538.9 (0.77), 541.0 (0.60)"}, "edge_eV": {"r²SCAN, whole hole": 531.73, "r²SCAN, half a hole": 531.68, "LAK, whole hole": 531.66}, "mean_energy_eV": {"r²SCAN, whole hole": 538.44, "r²SCAN, half a hole": 538.73, "LAK, whole hole": 538.41}}, "absorption_with_the_defect": {"cross-section_in_Mb_at_every_0.5_eV_from_528_eV": {"r²SCAN, whole hole": "0.00 0.00 0.00 0.00 0.00 0.00 0.00 0.00 0.00 0.03 0.08 0.21 0.45 0.83 1.31 1.61 1.40 1.04 0.78 0.68 0.61 0.55 0.56 0.65 0.75 0.74 0.78 0.77 0.68 0.62 0.56 0.53 0.55 0.61 0.61 0.49 0.42 0.42 0.42 0.38 0.33", "r²SCAN, half a hole": "0.00 0.00 0.00 0.00 0.00 0.00 0.00 0.00 0.01 0.03 0.06 0.13 0.24 0.40 0.69 1.03 1.33 1.35 1.13 0.97 0.81 0.68 0.66 0.74 0.82 0.90 0.95 0.87 0.82 0.79 0.76 0.71 0.69 0.74 0.69 0.58 0.56 0.59 0.57 0.49 0.43", "LAK, whole hole": "0.00 0.00 0.00 0.00 0.00 0.00 0.00 0.00 0.00 0.03 0.09 0.22 0.47 0.82 1.30 1.61 1.38 1.02 0.78 0.67 0.60 0.54 0.54 0.60 0.70 0.72 0.73 0.75 0.67 0.60 0.56 0.53 0.53 0.57 0.60 0.52 0.42 0.41 0.42 0.38 0.33"}, "peaks_in_eV_(and_Mb)": {"r²SCAN, whole hole": "535.5 (1.61), 541.2 (0.79), 544.7 (0.63)", "r²SCAN, half a hole": "536.3 (1.39), 540.9 (0.95), 544.5 (0.74)", "LAK, whole hole": "535.5 (1.61), 541.3 (0.75), 544.9 (0.60)"}, "edge_eV": {"r²SCAN, whole hole": 533.6, "r²SCAN, half a hole": 534.02, "LAK, whole hole": 533.57}, "mean_energy_eV": {"r²SCAN, whole hole": 539.63, "r²SCAN, half a hole": 540.35, "LAK, whole hole": 539.61}}, "change_from_the_perfect_film_eV": {"edge": {"r²SCAN, whole hole": 1.87, "r²SCAN, half a hole": 2.34, "LAK, whole hole": 1.9}, "mean energy": {"r²SCAN, whole hole": 1.19, "r²SCAN, half a hole": 1.63, "LAK, whole hole": 1.2}}, "run_times": ["r²SCAN ground state, with core levels and field gradients, in VASP, 2 runs (168 to 169 atoms): 765 to 797 s each on 16 vCPUs (AMD EPYC, Intel Xeon).", "r²SCAN single point with a core hole, and its absorption at that density, in VASP, 2 runs (168 to 169 atoms): 2,279 to 3,599 s each on 16 vCPUs (AMD EPYC).", "r²SCAN single point with half a core hole, and its absorption at that density, in VASP, 2 runs (168 to 169 atoms): 2,803 to 3,112 s each on 16 vCPUs (AMD EPYC).", "LAK single point with a core hole, and its absorption at that density, in VASP, 2 runs (168 to 169 atoms): 2,108 to 2,614 s each on 16 vCPUs (Intel Xeon).", "LAK ground state, with core levels and field gradients, in VASP, 2 runs (168 to 169 atoms): 927 to 1,133 s each on 16 vCPUs (AMD EPYC, Intel Xeon)."]}